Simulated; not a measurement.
{"formula": "HgF", "space_group": "I4/mmm", "property": "spin–orbit splittings at the band edges", "method": {"name": "r²SCAN with spin–orbit coupling", "program": "dft", "known_error": "In our tests on 11 semiconductors with no atom heavier than tellurium, r²SCAN's split-off energies were typically 5% under the measured ones (in Carrier and Wei, arXiv:cond-mat/0403409), while its gaps are usually too narrow, and its spin splittings have had only one test against measurement (Sakano et al., arXiv:1205.3005)."}, "notes": ["The bands, and so the gap, were made self-consistent with spin–orbit coupling, with no atom moved.", "The crystal has an inversion, which with time reversal keeps every level twofold, so no band's spins are split.", "Coordinates of k are in the reciprocal axes of the conventional cell."], "caution": "The crystal's structure or ground state is in some doubt; see the notes after the results.", "values": {"r²SCAN_gap_without_the_coupling_eV": 1.57, "r²SCAN_gap_with_the_coupling_eV": 1.59, "valence_top_at": "zone-boundary point k = (0.5, 0.5, 0.5)", "conduction_bottom_at": "zone-boundary point k = (0, 0, 1)", "valence_spin_splitting_meV": 0, "valence_spin_splitting_coefficient_α_eV_Å": 0, "conduction_spin_splitting_meV": 0, "conduction_spin_splitting_coefficient_α_eV_Å": 0}, "structure": {"cell": {"a": 3.592, "c": 11.017}, "sites": [["Hg", "4e", 0, 0, 0.1148], ["F", "4e", 0, 0, 0.3105]], "relaxed_in": "r²SCAN+rVV10", "starting_structure": "a measured one from the Crystallography Open Database"}, "ground_state": {"method": "r²SCAN+rVV10", "program": "dft", "energy_above_hull_meV_per_atom": 0, "magnetic_order": "none"}, "notes_on_the_results": {"notes": ["Without the coupling, neither edge is a threefold level that lies clear of the other bands, so no split-off energy is given.", "The remaining notes are on the crystal's structure and ground state.", "In our tests on crystals of molecules, so narrow a gap in r²SCAN+rVV10 was typically 25 to 40% narrower than HSE06's, which may itself be too narrow."]}, "run_times": {"this_property": ["r²SCAN single point, 2 runs (4 atoms): 5 s (147 k-points) and 6 s (512 k-points) on 4 vCPUs (Intel Xeon).", "r²SCAN single point with band energies, 2 runs (4 atoms, 147 k-points): 7 s (bands at 13 k-points) and 10 s (bands at 87 k-points) on 4 vCPUs (Intel Xeon).", "r²SCAN+SOC single point with band energies (4 atoms, 147 k-points, with a search for the band edges over many further k-points): 33 s on 4 vCPUs (Intel Xeon).", "Together these used 4.1 vCPU-minutes."]}}